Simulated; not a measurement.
{"material": "amorphous Si₇₀Ca₃₀ oxide", "nominal_atomic_percent": {"Ca": 11.11, "O": 62.96, "Si": 25.93}, "how_its_cells_were_made": "The learned potential PET-MAD-S 1.6 cooled 6 melts of about 100 atoms (starting temperature 3900 to 4500 K) at 85 to 98 K/ps, with its pressure corrected to DFT's, to 45% of their starting temperature, and then to 300 K in a few ps. VASP, in r²SCAN+rVV10 without spin, then relaxed each glass's atoms and volume at 0 K. Springs kept the hot anions from pairing. So fast a quench leaves more disorder than a real glass has, and the composition may really crystallise or unmix.", "cell": "Number 4 of 6. One cell's values scatter about the glass's.", "atoms_in_the_cell": {"Ca": 11, "O": 63, "Si": 26}, "structure": {"method": "A learned potential's quench, last relaxed in r²SCAN+rVV10 by our DFT code.", "cubic_cell_side_angstrom": 11.281, "positions_angstrom": {"Ca": [[8.6, 3.75, 3.57], [2.8, 10.93, 3.7], [10.98, 10.87, 0.32], [5.64, 6.93, 6.8], [9.38, 7.53, 1.84], [2.57, 4.82, 8.73], [8.87, 6.31, 7.03], [7.54, 3.8, 9.51], [2.7, 3.87, 5.82], [10.88, 3.97, 0.41], [1.09, 1.93, 2.4]], "O": [[6.87, 8.1, 3.1], [9.7, 2.67, 7.59], [8.91, 5.46, 9.21], [1.73, 8.05, 7.81], [7.43, 10.69, 5.18], [5.14, 9.94, 4.17], [3.13, 6.07, 6.73], [2.99, 0.76, 1.71], [5.19, 3.51, 5.34], [4.21, 7.79, 3.25], [10.01, 5.98, 0.36], [5.53, 1.11, 4.52], [1.38, 3.82, 10.26], [4.0, 10.64, 10.92], [0.4, 1.5, 6.32], [8.87, 2.92, 11.03], [0.96, 3.86, 7.28], [9.95, 2.64, 2.14], [0.62, 10.45, 7.67], [10.5, 7.51, 9.49], [5.13, 3.06, 2.74], [1.51, 6.9, 10.46], [10.86, 8.54, 3.63], [8.29, 5.97, 3.21], [9.57, 10.92, 3.79], [0.61, 10.83, 2.49], [2.94, 1.64, 10.42], [4.15, 3.34, 7.65], [3.09, 2.24, 4.24], [7.47, 7.25, 5.55], [3.91, 8.54, 6.47], [3.66, 5.52, 10.9], [5.06, 5.88, 1.74], [11.01, 8.57, 0.62], [8.63, 1.77, 5.22], [5.27, 9.58, 1.61], [9.75, 10.99, 6.41], [0.55, 1.68, 0.23], [2.99, 11.01, 5.84], [7.41, 2.37, 1.85], [0.6, 10.52, 4.99], [1.09, 9.44, 9.95], [8.23, 7.6, 10.8], [6.22, 4.95, 7.55], [10.58, 7.02, 5.87], [3.64, 8.11, 0.15], [6.99, 2.59, 7.21], [3.18, 10.16, 8.35], [6.13, 6.19, 10.51], [7.03, 7.58, 8.39], [3.14, 5.36, 3.66], [2.19, 6.58, 1.66], [5.93, 8.85, 10.45], [5.73, 5.96, 4.23], [5.82, 3.88, 0.26], [1.25, 4.12, 2.15], [0.62, 1.75, 8.89], [9.05, 0.41, 0.83], [0.52, 6.11, 3.65], [8.58, 4.27, 5.78], [1.74, 7.85, 5.13], [5.23, 1.44, 0.54], [5.39, 10.68, 6.73]], "Si": [[11.02, 10.18, 3.65], [3.72, 0.82, 0.31], [8.48, 2.85, 6.49], [5.89, 2.63, 1.37], [4.49, 6.19, 3.22], [6.83, 7.6, 9.94], [0.22, 7.37, 4.68], [4.67, 2.45, 4.19], [0.1, 2.55, 7.57], [0.34, 8.07, 10.52], [3.84, 10.18, 6.85], [1.41, 2.22, 10.26], [5.59, 3.59, 6.98], [5.19, 5.38, 0.22], [5.44, 8.85, 3.02], [2.75, 6.78, 0.19], [8.88, 1.96, 1.06], [9.41, 6.54, 10.26], [1.72, 5.48, 2.76], [7.21, 6.77, 4.08], [0.09, 11.19, 6.38], [2.57, 7.55, 6.5], [5.86, 10.98, 5.21], [8.84, 0.14, 5.15], [4.72, 9.31, 0.11], [1.69, 9.55, 8.44]]}}, "density": {"method": "The volume that VASP's r²SCAN+rVV10 gave after the learned potential's quench.", "known_error": "It was 4% from the measured density (root mean square) in 45 oxide glasses and dense films.", "g_per_cm3": 2.52}, "thermal_conductivity": {"method": "Calculated by the harmonic theory of Allen and Feldman, in r²SCAN+rVV10 without spin, by our plane-wave PAW DFT code. That relaxed the cell's atoms again at its volume, to 0.003 eV/Å, and found its force constants by perturbation theory, at 500 eV and Γ. They were interpolated to 4×4×4 wavevectors, with the long-ranged forces of the Born charges. A mode's diffusivity sums its couplings to the others by the heat flux, and we gave that sum's delta function a Gaussian's standard deviation of 1.4 meV, which is four spacings of the lower half of the modes. The modes have Bose–Einstein statistics, and the structure is frozen at every temperature. Anharmonicity, the long free paths of sound waves, any electrons' heat and a film's interfaces are left out.", "known_error": "It usually reads low, and it failed its check on films. For about 55 bulk oxide glasses at room temperature, it gave a median 0.8 of the measured value, and 0.65 to 1.1 for eight in ten. About a quarter of those were measured as diffusivities, which we multiplied by our own heat capacities. For 19 oxide and nitride films the median was 0.8 too, but that range was 0.5 to 1.6, and it predicted the changes between one laboratory's films no better than assuming none. In–Zn and In–Ga–Zn oxides read 0.45 to 0.75, and no oxide of Hf or Zr could be checked. Other temperatures are nearly unchecked, and the cold values can be much lower still, as Si₃N₄'s was at 100 K.", "at_300_k_w_per_m_k": 0.755, "along_x_y_and_z_at_300_k_w_per_m_k": [0.922, 0.706, 0.637], "by_temperature_w_per_m_k": {"100 K": 0.403, "150 K": 0.543, "200 K": 0.638, "250 K": 0.705, "300 K": 0.755, "400 K": 0.823, "500 K": 0.866, "600 K": 0.894}}, "dielectric_response": {"method": "Perturbation theory in r²SCAN+rVV10 by our DFT code, on a shifted 2×2×2 mesh, with the ions' part from the harmonic modes at Γ. One soft mode can dominate that part in a cell.", "known_error": "These weren't themselves checked against measurements. In 356 oxide cells both constants were a median 2% above those of a method in VASP, whose static constant erred by about 25% against measured oxides. That one was 1.6 to 1.8 times too high for five of nine films with much La or Zr, and only 0.4 to 0.6 of the four highest measured constants, those of Nb₂O₅, SrTa₂O₆, LaLuO₃ and a bismuth borate.", "electronic_dielectric_constant": 2.42, "static_dielectric_constant": 6.33, "mean_born_charges_e": {"Ca": 2.32, "O": -1.69, "Si": 3.11}}, "run_times": ["r²SCAN+rVV10 relaxation, perturbation theory with a field and Allen–Feldman sums in our DFT code (100 atoms): 480 s on 16 vCPUs (AMD EPYC)."]}